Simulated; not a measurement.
{"formula": "Zn2V2O7", "space_group": "P-1", "property": "quasiparticle band gap", "method": {"name": "G₀W₀ from r²SCAN with the DFT code's correction for the incomplete basis and the self-energy's off-diagonal terms, without phonons or spin–orbit coupling, but for the values that name the coupling", "program": "The DFT code, with the basis correction and the off-diagonal terms from", "known_error": "In our tests on 28 compounds of Ti, V or Cr, G₀W₀ from r²SCAN with the basis correction and the self-energy's diagonal alone missed 9 measured band gaps by 0.3 eV on average (by 6% in the median) and by 0.9 at worst, and was too wide in 7 and too narrow in 2. It lay from 0.27 eV below to 2.61 eV above the 19 measured optical gaps, which excitons can lower, and differed from them by 32% in the median. Spin–orbit coupling was included in 24 of those tests. This record also has the off-diagonal terms, which usually narrow the gaps of Zn's oxides. With them, we have no test against measurement on like compounds."}, "notes": ["For the gap with spin–orbit coupling, each band edge is moved as the coupling moves it in r²SCAN.", "Excitons absorb light below this gap: by some tens of meV in a covalent semiconductor, by up to several tenths of an eV in an oxide, and by 1 to 4 eV where molecular ions or separate groups, such as NO₂⁻ or VO₄³⁻, hold them.", "Coordinates of k are in the reciprocal axes of the conventional cell."], "values": {"band_gap_eV": 3.92, "gap_type": "indirect", "valence_top_at": "zone-boundary point k = (0.5, 0, −0.5)", "conduction_bottom_at": "zone-boundary point k = (0, 0.5, −0.5)", "least_direct_gap_eV": 4.06, "least_direct_gap_at": "zone-boundary point k = (0.5, 0, −0.5)", "numerical_error_eV": 0.25, "quasiparticle_weight_at_valence_top": 0.74, "quasiparticle_weight_at_conduction_bottom": 0.72, "gap_between_the_same_states_in_r²SCAN_eV": 2.43, "gap_between_the_same_states_with_bare_exchange_eV": null, "band_gap_with_spin_orbit_eV": 3.91, "least_direct_gap_with_spin_orbit_eV": 4.05}, "structure": {"cell": {"a": 5.09, "b": 5.434, "c": 10.569, "alpha": 102.1, "beta": 100.43, "gamma": 102.3}, "sites": [["Zn", "2i", 0.0377, 0.2878, 0.0758], ["Zn", "2i", 0.3825, 0.2363, 0.392], ["V", "2i", 0.012, 0.3942, 0.631], ["V", "2i", 0.4277, 0.1791, 0.8567], ["O", "2i", 0.1232, 0.3843, 0.2728], ["O", "2i", 0.206, 0.8994, 0.4276], ["O", "2i", 0.2167, 0.0703, 0.9535], ["O", "2i", 0.2451, 0.4819, 0.5284], ["O", "2i", 0.2629, 0.6189, 0.0471], ["O", "2i", 0.2593, 0.354, 0.7599], ["O", "2i", 0.4796, 0.9266, 0.7567]], "relaxed_in": "r²SCAN", "starting_structure": "a guess, made by putting other elements into another crystal's structure, and relaxing or resizing it with learned potentials"}, "ground_state": {"method": "r²SCAN", "program": "dft", "energy_above_hull_meV_per_atom": 13, "band_gap_eV": 2.43, "magnetic_order": "none"}, "notes_on_the_results": {"notes": ["On 24 k-points, with the screening and the empty bands cut off at 100 eV, G₀W₀'s gap is an unconverged 4.19 eV between the two states that form the edges with the basis correction, but before the bands mix. Extrapolating the mesh, from 12 and 24 points, changes that by 0.00 eV. The DFT code's own correction for the incomplete basis, taken from two further runs on that finer mesh, one without it and one with it and with the program's own choice of bands and screening cutoff, changes it by −0.18 eV. The self-energy's off-diagonal terms, which let the bands mix, are from one more run on that mesh, and change the gap by −0.09 eV. An edge lies between the mesh's points, where the correction is interpolated. The numerical error is about ±0.25 eV, mostly from the basis. The basis's share of that error isn't measured for this crystal, but is taken as 40% of the correction, and at least 0.25 eV. That of the mixing isn't estimated, and is left out.", "An edge lies at a k-point that only the coarser mesh has, so the gap with bare exchange isn't given.", "Where r²SCAN mixes Zn's filled 3d levels into the valence top, the off-diagonal terms can undo part of that and raise the top, though no second code has checked by how much.", "The weights Z, the gaps between the same states and any remark on the bands' order are for the states before they mix.", "The compact d levels of V and Zn converge very slowly with the basis in GW, so where they form a band edge, the gap rests on the DFT code's correction for that basis, and may be off by a few tenths of an eV. Its accuracy isn't established for V and Zn, where the error may be larger.", "Spin–orbit coupling changes r²SCAN's gap by under 0.02 eV.", "The quasiparticle equation is linearised, but for the off-diagonal terms' effect, which is the difference between its roots with and without them. The weights Z are from the runs without the basis correction.", "The DFT code gives the quasiparticle levels and their correction for the basis, and our own scripts extrapolate them in k-points and interpolate them onto a denser mesh of k-points.", "The remaining notes are on the crystal's structure and ground state.", "The crystal lies 13 meV per atom above another structure of this formula, one from the Materials Project in space group C2/c."]}, "run_times": {"this_property": ["G₀W₀@r²SCAN quasiparticle energies with their ground state, 2 runs (22 atoms, 708 bands, 100 eV screening cutoff): 23 s (12 k-points) and 61 s (24 k-points) on 16 vCPUs (AMD EPYC).", "r²SCAN single point with band energies (22 atoms, 40 k-points, bands at 15 k-points): 7 s on 16 vCPUs (AMD EPYC).", "r²SCAN single point with band energies (22 atoms, 40 k-points, bands at 4 k-points): 10 s on 4 vCPUs (AMD EPYC).", "G₀W₀@r²SCAN quasiparticle energies without the basis correction, with their ground state (22 atoms, 24 k-points, 708 bands, 100 eV screening cutoff): 2.0 min on 4 vCPUs (Intel Xeon).", "G₀W₀@r²SCAN quasiparticle energies with the basis correction, with their ground state (22 atoms, 24 k-points, 492 bands, 101 eV screening cutoff): 2.2 min on 4 vCPUs (Intel Xeon).", "G₀W₀@r²SCAN quasiparticle energies with the basis correction and off-diagonal terms, with their ground state (22 atoms, 24 k-points, 492 bands, 101 eV screening cutoff): 3.3 min on 4 vCPUs (Intel Xeon).", "r²SCAN+SOC single point with band energies (22 atoms, 40 k-points, with a search for the band edges over many further k-points): 23 s on 16 vCPUs (AMD EPYC).", "Together these used 61 vCPU-minutes."]}}